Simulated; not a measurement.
{"formula": "KClO3", "space_group": "Pnma", "property": "dielectric response", "method": {"name": "r²SCAN perturbation theory, at 0 K", "program": "dft", "known_error": "In our tests against measurements, in r²SCAN, electronic permittivities of main-group and closed-shell compounds were typically 4% too high (65 crystals), and static ones under 20 were 4% off (85, mostly measured at room temperature)."}, "notes": ["The indices and the reflectance, at normal incidence, hold well below the gap and above the vibrations, and the polarisability is by Clausius and Mossotti's relation. A single permittivity is a mean over directions, and the single index and the reflectance follow from the mean electronic permittivity. The principal indices are listed lowest first, and the birefringence is their spread.", "Tensors have x along a and y in the plane of a and b, and a Born tensor is that of the atom at its site's listed position, with a row for each direction of the field. An element's sites are numbered in the structure's order.", "The listed frequencies are harmonic, at Γ and transverse, with each degenerate set given once. Stability away from Γ wasn't calculated.", "The remaining notes are on the crystal's structure and ground state.", "The gap in r²SCAN is typically 20 to 30% too narrow, by our tests."], "structure": {"cell": {"a": 13.143, "b": 5.571, "c": 4.654}, "sites": [["K", "4c", 0.1447, 0.25, 0.0177], ["Cl", "4c", 0.4129, 0.25, 0.9738], ["O", "4c", 0.4409, 0.25, 0.6631], ["O", "8d", 0.1527, 0.5351, 0.5212]], "relaxed_in": "r²SCAN", "starting_structure": "a calculated one from the Materials Project"}, "values": {"static_permittivity": 4.56, "electronic_permittivity": 2.24, "ionic_permittivity": 2.32, "refractive_index": 1.5, "principal_refractive_indices": [1.458, 1.492, 1.535], "birefringence": 0.077, "reflectance_below_the_gap": 0.039, "electronic_polarisability_Å3_per_formula_unit": 5.93, "static_permittivity_tensor": [[4.21, 0, 0], [0, 5.45, 0], [0, 0, 4.02]], "electronic_permittivity_tensor": [[2.13, 0, 0], [0, 2.36, 0], [0, 0, 2.23]], "born_charges_e": [{"site": "K", "mean": 1.2, "tensor": [[1.19, 0, 0.04], [0, 1.22, 0], [-0.04, 0, 1.2]]}, {"site": "Cl", "mean": 2.17, "tensor": [[1.57, 0, -0.84], [0, 2.85, 0], [-0.72, 0, 2.07]]}, {"site": "O1", "mean": -1.1, "tensor": [[-0.75, 0, 0.72], [0, -0.75, 0], [0.18, 0, -1.81]]}, {"site": "O2", "mean": -1.13, "tensor": [[-1.01, 0.35, -0.08], [0.76, -1.66, 0.09], [-0.26, 0.31, -0.73]]}], "infrared_active_frequencies_cm-1": [42, 82, 92, 112, 128, 128, 133, 134, 135, 169, 176, 481, 484, 486, 614, 617, 947, 947, 963, 973, 1006], "permittivity_that_each_adds": [0.01, 0.26, 0.01, 0.0, 0.11, 0.26, 0.32, 0.51, 0.34, 0.04, 0.15, 0.02, 0.01, 0.01, 0.01, 0.01, 0.03, 0.0, 0.13, 0.05, 0.04], "other_optical_frequencies_cm-1": [36, 43, 46, 57, 57, 58, 77, 83, 87, 96, 105, 116, 125, 126, 131, 132, 137, 137, 141, 148, 155, 164, 481, 481, 482, 483, 487, 616, 618, 949, 950, 969, 982, 983, 986, 988], "highest_polar_longitudinal_frequency_cm-1": 1043}, "measured": ["Measured on KClO3 (P21/m): highest zone-centre phonon 982 cm⁻¹ (Raman).", "Measured on KClO3 (monoclinic, P21/m): refractive index 1.409 (at 589 nm, lower of two listed indices).", "Measured on KClO3 (P21/m): size of the birefringence 0.115 (at 589 nm).", "Measured on KClO3 (P21/m): static permittivity 5.1 (295 K, dielectric measurement at 2 MHz).", "Measured on KClO3 (P21/m): static permittivity 5.1 (298 K, at 60 MHz)."], "ground_state": {"method": "r²SCAN", "program": "dft", "energy_above_hull_meV_per_atom": 105, "magnetic_order": "none"}, "notes_on_the_results": {"notes": ["Of the 2.32 that the ions add to the mean permittivity, 0.51 comes from the vibration at 134 cm⁻¹ (kinetic energy 51% K and 40% O), 0.34 from that at 135 cm⁻¹ (70% K, 17% O and 12% Cl) and 0.32 from that at 133 cm⁻¹ (49% K, 34% O and 17% Cl). The lowest vibration that adds 0.1 or more is at 82 cm⁻¹ (78% O and 15% K), and adds 0.26. The polar vibrations' mean frequency, weighted by what each adds and taken over inverse squares, is 131 cm⁻¹.", "The lowest optical vibration's kinetic energy is 44% O, 35% Cl and 21% K, and the highest one's 63% O and 37% Cl.", "The structure's symmetry forbids piezoelectricity."]}, "run_times": {"this_property": ["r²SCAN DFPT Γ-point phonons, permittivity and Born charges with their ground state (20 atoms, 24 k-points, further k-points of its own for the field's response): 47 s on 16 vCPUs (Intel Xeon)."]}}